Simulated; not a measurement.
{"molecule": "ZrCpMe2", "what": "How (cyclopentadienyl)dimethylzirconium ionises, takes up an electron and breaks into ions, in the gas", "formula": "C7H11Zr", "ligands": {"Cp": "cyclopentadienyl", "Me": "methyl"}, "about": "Each species is calculated as one molecule in vacuum, in its lowest form found. Molecules are chosen to fill series, and some have never been made.", "series": ["The ions of MCpMe2, in the gas", "The ions of ZrCpX2, in the gas", "The ions of ZrCpₙMe2, in the gas", "The ions of ZrCp₃₋ₙMeₙ, in the gas", "The ions of ZrCpMeₙ, in the gas", "Ions by the loss of Cp from MCpMe2, in the gas", "Ions by the loss of Cp from ZrCpX2, in the gas", "Ions by the loss of Cp from ZrCpMeₙ, in the gas", "Ions by the loss of Me from MCpMe2, in the gas", "Ions by the loss of X from ZrCpX2, in the gas", "Ions by the loss of Me from ZrCpₙMe2, in the gas", "Ions by the loss of Me from ZrCp₃₋ₙMeₙ, in the gas", "Ions by the loss of Me from ZrCpMeₙ, in the gas"], "method": {"program": "PySCF 2.15.1, with density fitting. Our own code converges most of its orbitals, by direct minimisation, moves the atoms, and does some of its sums in a faster order.", "structures": "Relaxed in ωB97X-D3(BJ) and def2-TZVP (def2-SVP on C and H past 12 atoms), with core potentials beyond Kr, and with diffuse s and p functions for an anion. Differences of its forces gave the harmonic vibrations. Hirshfeld's charges and spins rest on spherical, spin-restricted Hartree–Fock atoms in their ground configurations, with fractional fillings.", "search": "A neutral's shapes, conformers and spins were searched with the learned potential OrbMol-v2, and then with DFT. Each ion was relaxed in its likely spins, first in def2-SVP, from the neutral's structure, from forms that the potential proposed and, with up to 8 atoms, from stretched and bent ones. It's the lowest form that any start reached, even if its bonds changed. Other isomers weren't searched for, and may lie lower.", "energies": "Differences of single points on those structures, with all electrons and scalar relativity (X2C), in x2c-TZVPPall with diffuse s, p and d functions (on H, x2c-TZVPall with a diffuse s). Each electronic state is the lowest found in ωB97X-D3(BJ), and the other methods start from it. Open shells are unrestricted, and so is a singlet where that was found to lower it. The main method is ωB97M-V, whose VV10 term is added after convergence, and B2GP-PLYP is a double hybrid. Each species has the spin that is lowest in ωB97M-V, unless all three other functionals put another lower. PBE0, and r²SCAN more so, tend to spread a hole or an extra electron too widely, which makes such ions too stable. An anion counts only if it holds its electron, in ωB97M-V and at its own structure, since the energy of one that doesn't depends on the basis.", "CCSD(T)": "On BHandHLYP's determinant of the same state, in x2c-QZVPPall with diffuse s to f functions (on H, x2c-TZVPPall with diffuse s and p). The empty orbitals are cut to the natural ones with fillings over about 10⁻⁴, and MP2 adds the rest. The valence is correlated, with the outer core of groups 1 to 12 and the filled d shell of groups 13 and 14. It isn't extrapolated to a complete basis.", "shared_terms": "Every method's value includes the same spin–orbit shift, from two-component X2C with Boettger's screening, in a split-valence basis, with 30% exact and 70% non-collinear Slater exchange, whose spin part is scaled where a transition metal's spin would otherwise change. In tests that scaling itself lowered a state by up to 0.14 eV (2% of an ionisation energy), and which states had it isn't recorded. The shift can also miss much of a degenerate level's lowering, which matters most in small radicals of heavy metals. Adiabatic values and thresholds are for 0 K, with the same unscaled zero-point energies. Vertical ones have none. An affinity is positive where the anion lies below the neutral.", "neutrals_whose_search_was_refined_in_PBE0-D3(BJ)_in_dft": ["ZrCpMe2", "ZrMe2", "Cp", "CH3"]}, "checks_against_measurements": ["On 24 measured vertical ionisation energies of transition metals' compounds (d⁰ and d¹⁰ halides and oxides, metallocenes and two carbonyls), ωB97M-V is off by a mean of 0.22 eV (2.3%), which passes the limit of 5% that was set beforehand, as do its trends. It had no case like this one, so this counts as unchecked.", "On 23 measured adiabatic ionisation energies of transition metals' compounds (small oxides, carbonyls, Cp compounds and three monofluorides), ωB97M-V is off by a mean of 0.22 eV (2.9%), which passes the limit of 5% that was set beforehand, as do its trends. It had no case like this one, so this counts as unchecked.", "On 36 measured adiabatic electron affinities of transition metals' compounds (mostly oxides and carbonyls, with only two halides), ωB97M-V is off by a mean of 0.20 eV (9.8%), which passes the limit of 12% that was set beforehand, as do its trends. It had no case like this one, so this counts as unchecked.", "On 14 measured vertical detachment energies (two thirds of them of metal halides' closed-shell anions), ωB97M-V is off by a mean of 0.13 eV (2.7%), but that is too few to judge. It gave no value for 1 more. Its mean signed error is -2.0%, and its largest is 0.22 eV. Its differences between related molecules are 17% off, and 5 of the 5 that are clearly not zero have the right sign. The other methods' mean errors are PBE0-D3(BJ) 11.1% on 14, r²SCAN-D4 15.0% on 14, B2GP-PLYP-D3(BJ) 5.4% on 14, CCSD(T) 1.2% on 14.", "On 16 measured thresholds of dissociative ionisation (of halomethanes, three hydrides and three carbonyls), ωB97M-V is off by a mean of 0.25 eV (2.1%), which passes the limit of 3% that was set beforehand, as do its trends. It had no case like this one, so this counts as unchecked.", "Vertical affinities and the other thresholds have no check of their own."], "check_of_the_search": "120 of these molecules, of up to 25 atoms, were drawn at random and calculated again from other starts, with twice the search. Of 63 main-group ones, 59 kept their ionisation energies and adiabatic affinity within 0.05 eV (about 0.5% of an ionisation energy), and in 1 a value changed by over 0.2 eV or only one search found the ion. Of 57 with a transition metal, 54 kept their ionisation energies and adiabatic affinity within 0.05 eV (about 0.5% of an ionisation energy), and in none a value changed by over 0.2 eV or only one search found the ion.", "check_in_a_second_code": "Psi4 1.11 repeated ωB97M-V's single points for 56 small molecules drawn at random, from its own first guess and with no search for the electronic state. Of 99 adiabatic ionisation energies and affinities, 88 agree within 0.02 eV (about 0.2% of an ionisation energy, or 1% of an affinity), and 9 differ by over 0.1 eV. In 8 of those Psi4's total energies are the higher, as they would be if it stopped in a higher state. The median difference is 0.3 meV. ", "doubts": ["Some of these results are doubtful; see the notes after them."], "ionisation": {"vertical_ionisation_energy": {"eV": {"ωB97M-V": 6.16, "PBE0-D3(BJ)": 6.14, "r²SCAN-D4": 6.17, "B2GP-PLYP-D3(BJ)": 6.15, "CCSD(T)": 6.22}, "agreement": "They agree on its sign, and span 0.08 eV (1% of ωB97M-V's).", "of_which_eV": {"spin–orbit": 0.0}}, "adiabatic_ionisation_energy": {"eV": {"ωB97M-V": 5.93, "PBE0-D3(BJ)": 5.86, "r²SCAN-D4": 5.87, "B2GP-PLYP-D3(BJ)": 5.88, "CCSD(T)": 5.96}, "agreement": "They agree on its sign, and span 0.10 eV (2% of ωB97M-V's).", "of_which_eV": {"zero-point": 0.07, "spin–orbit": 0.0}}, "the_ion's_relaxation_from_the_neutral's_structure_in_ωB97M-V_eV": -0.3, "the_orbital_that_is_emptied_in_ωB97M-V": {"percent_on": {"Zr 4d": 73, "Zr 5s": 16, "C 2p": 6}, "rms_radius_Å": 1.6, "without_that_electron_it_is_a": "singlet"}}, "attachment": {"vertical_electron_affinity": {"eV": {"ωB97M-V": 0.16, "PBE0-D3(BJ)": 0.13, "r²SCAN-D4": 0.15, "B2GP-PLYP-D3(BJ)": 0.3, "CCSD(T)": 0.39}, "agreement": "They agree on its sign, and span 0.26 eV (162% of ωB97M-V's).", "of_which_eV": {"spin–orbit": 0.0}}, "adiabatic_electron_affinity": {"eV": {"ωB97M-V": 0.3, "PBE0-D3(BJ)": 0.23, "r²SCAN-D4": 0.24, "B2GP-PLYP-D3(BJ)": 0.39, "CCSD(T)": 0.48}, "agreement": "They agree on its sign, and span 0.25 eV (83% of ωB97M-V's).", "of_which_eV": {"zero-point": 0.07, "spin–orbit": 0.0}}, "anion's_vertical_detachment_energy": {"eV": {"ωB97M-V": 0.37, "PBE0-D3(BJ)": 0.31, "r²SCAN-D4": 0.31, "B2GP-PLYP-D3(BJ)": 0.45, "CCSD(T)": 0.53}, "agreement": "They agree on its sign, and span 0.22 eV (59% of ωB97M-V's).", "of_which_eV": {"spin–orbit": 0.0}}, "the_ion's_relaxation_from_the_neutral's_structure_in_ωB97M-V_eV": -0.06, "the_extra_electron's_orbital_in_the_relaxed_anion_in_ωB97M-V": {"percent_on": {"Zr 4d": 63, "Zr 5s": 19, "C 2p": 13}, "rms_radius_Å": 2.1, "without_that_electron_it_is_a": "doublet"}}, "breaking": {"a_threshold_is": "The least energy that an electron has to bring, for two parts at rest in their lowest forms. An ion can appear later than that, since no barrier or rate of breaking is calculated, and attachment happens only at the molecule's resonances, which aren't calculated either. A negative threshold means that the step gives out energy. To break a bond into neutrals or an ion pair, an electron usually has to excite the molecule first, which can take several eV more than the energy given. Only the breaks that are listed were calculated, and another, such as one within a ligand or the loss of H2 or HX, may need less.", "breaks": [{"parts": [{"species": "ZrMe2", "name": "dimethylzirconium", "spins": {"ZrMe2": "triplet", "ZrMe2⁺": "doublet", "ZrMe2⁻": "doublet"}, "in_ωB97M-V_eV": {"adiabatic ionisation energy": 6.12, "adiabatic electron affinity": 0.72}}, {"species": "Cp", "name": "cyclopentadienyl radical", "spins": {"Cp": "doublet", "Cp⁺": "triplet", "Cp⁻": "singlet"}, "in_ωB97M-V_eV": {"adiabatic ionisation energy": 8.32, "adiabatic electron affinity": 1.78}}], "thresholds": [{"bond dissociation energy at 0 K": "ZrCpMe2 → ZrMe2 + Cp", "eV": {"ωB97M-V": 4.63, "PBE0-D3(BJ)": 4.44, "r²SCAN-D4": 4.3, "B2GP-PLYP-D3(BJ)": 4.74, "CCSD(T)": 4.75}, "agreement": "They agree on its sign, and span 0.45 eV (10% of ωB97M-V's).", "of_which_eV": {"zero-point": -0.17, "spin–orbit": 0.0}}, {"dissociative ionisation": "e⁻ + ZrCpMe2 → ZrMe2⁺ + Cp + 2 e⁻", "eV": {"ωB97M-V": 10.74, "PBE0-D3(BJ)": 10.63, "r²SCAN-D4": 10.51, "B2GP-PLYP-D3(BJ)": 10.86, "CCSD(T)": 10.92}, "agreement": "They agree on its sign, and span 0.41 eV (4% of ωB97M-V's).", "of_which_eV": {"zero-point": -0.16, "spin–orbit": 0.0}, "dissociation_energy_of_ZrCpMe2⁺_into_these_in_ωB97M-V_eV": 4.81}, {"dissociative ionisation": "e⁻ + ZrCpMe2 → ZrMe2 + Cp⁺ + 2 e⁻", "eV": {"ωB97M-V": 12.94, "PBE0-D3(BJ)": 12.69, "r²SCAN-D4": 12.49, "B2GP-PLYP-D3(BJ)": 12.92, "CCSD(T)": 13.15}, "agreement": "They agree on its sign, and span 0.66 eV (5% of ωB97M-V's).", "of_which_eV": {"zero-point": -0.09, "spin–orbit": 0.0}, "dissociation_energy_of_ZrCpMe2⁺_into_these_in_ωB97M-V_eV": 7.01}, {"dissociative attachment": "e⁻ + ZrCpMe2 → ZrMe2⁻ + Cp", "eV": {"ωB97M-V": 3.91, "PBE0-D3(BJ)": 3.88, "r²SCAN-D4": 3.74, "B2GP-PLYP-D3(BJ)": 4.12, "CCSD(T)": 3.86}, "agreement": "They agree on its sign, and span 0.38 eV (10% of ωB97M-V's).", "of_which_eV": {"zero-point": -0.22, "spin–orbit": 0.0}, "dissociation_energy_of_ZrCpMe2⁻_into_these_in_ωB97M-V_eV": 4.2}, {"dissociative attachment": "e⁻ + ZrCpMe2 → ZrMe2 + Cp⁻", "eV": {"ωB97M-V": 2.84, "PBE0-D3(BJ)": 2.71, "r²SCAN-D4": 2.61, "B2GP-PLYP-D3(BJ)": 2.9, "CCSD(T)": 2.94}, "agreement": "They agree on its sign, and span 0.33 eV (12% of ωB97M-V's).", "of_which_eV": {"zero-point": -0.17, "spin–orbit": 0.0}, "dissociation_energy_of_ZrCpMe2⁻_into_these_in_ωB97M-V_eV": 3.14}, {"ion pair": "e⁻ + ZrCpMe2 → ZrMe2⁺ + Cp⁻ + e⁻", "eV": {"ωB97M-V": 8.96, "PBE0-D3(BJ)": 8.9, "r²SCAN-D4": 8.82, "B2GP-PLYP-D3(BJ)": 9.02, "CCSD(T)": 9.11}, "agreement": "They agree on its sign, and span 0.29 eV (3% of ωB97M-V's).", "of_which_eV": {"zero-point": -0.16, "spin–orbit": 0.0}}]}, {"parts": [{"species": "ZrCpMe", "name": "(cyclopentadienyl)(methyl)zirconium", "spins": {"ZrCpMe": "triplet", "ZrCpMe⁺": "doublet", "ZrCpMe⁻": "quartet"}, "in_ωB97M-V_eV": {"adiabatic ionisation energy": 5.72, "adiabatic electron affinity": 0.38}}, {"species": "CH3", "name": "methyl radical", "spins": {"CH3": "doublet", "CH3⁺": "singlet", "CH3⁻": "singlet"}, "in_ωB97M-V_eV": {"adiabatic ionisation energy": 9.74, "adiabatic electron affinity": 0.05}}], "thresholds": [{"bond dissociation energy at 0 K": "ZrCpMe2 → ZrCpMe + CH3", "eV": {"ωB97M-V": 3.06, "PBE0-D3(BJ)": 2.89, "r²SCAN-D4": 2.77, "B2GP-PLYP-D3(BJ)": 2.96, "CCSD(T)": 2.98}, "agreement": "They agree on its sign, and span 0.29 eV (9% of ωB97M-V's).", "of_which_eV": {"zero-point": -0.12, "spin–orbit": 0.0}}, {"dissociative ionisation": "e⁻ + ZrCpMe2 → ZrCpMe⁺ + CH3 + 2 e⁻", "eV": {"ωB97M-V": 8.77, "PBE0-D3(BJ)": 8.63, "r²SCAN-D4": 8.54, "B2GP-PLYP-D3(BJ)": 8.72, "CCSD(T)": 8.81}, "agreement": "They agree on its sign, and span 0.27 eV (3% of ωB97M-V's).", "of_which_eV": {"zero-point": -0.07, "spin–orbit": 0.0}, "dissociation_energy_of_ZrCpMe2⁺_into_these_in_ωB97M-V_eV": 2.84}, {"dissociative ionisation": "e⁻ + ZrCpMe2 → ZrCpMe + CH3⁺ + 2 e⁻", "eV": {"ωB97M-V": 12.79, "PBE0-D3(BJ)": 12.88, "r²SCAN-D4": 12.92, "B2GP-PLYP-D3(BJ)": 12.74, "CCSD(T)": 12.79}, "agreement": "They agree on its sign, and span 0.18 eV (1% of ωB97M-V's).", "of_which_eV": {"zero-point": -0.08, "spin–orbit": 0.0}, "dissociation_energy_of_ZrCpMe2⁺_into_these_in_ωB97M-V_eV": 6.86}, {"dissociative attachment": "e⁻ + ZrCpMe2 → ZrCpMe⁻ + CH3", "eV": {"ωB97M-V": 2.68, "PBE0-D3(BJ)": 2.35, "r²SCAN-D4": 2.18, "B2GP-PLYP-D3(BJ)": 2.56, "CCSD(T)": 2.48}, "agreement": "They agree on its sign, and span 0.50 eV (19% of ωB97M-V's).", "of_which_eV": {"zero-point": -0.19, "spin–orbit": 0.0}, "dissociation_energy_of_ZrCpMe2⁻_into_these_in_ωB97M-V_eV": 2.97}, {"dissociative attachment": "e⁻ + ZrCpMe2 → ZrCpMe + CH3⁻", "eV": {"ωB97M-V": 3.0, "PBE0-D3(BJ)": 2.97, "r²SCAN-D4": 2.9, "B2GP-PLYP-D3(BJ)": 3.01, "CCSD(T)": 2.93}, "agreement": "They agree on its sign, and span 0.11 eV (4% of ωB97M-V's).", "of_which_eV": {"zero-point": -0.15, "spin–orbit": 0.0}, "dissociation_energy_of_ZrCpMe2⁻_into_these_in_ωB97M-V_eV": 3.3}, {"ion pair": "e⁻ + ZrCpMe2 → ZrCpMe⁺ + CH3⁻ + e⁻", "eV": {"ωB97M-V": 8.72, "PBE0-D3(BJ)": 8.7, "r²SCAN-D4": 8.67, "B2GP-PLYP-D3(BJ)": 8.77, "CCSD(T)": 8.76}, "agreement": "They agree on its sign, and span 0.10 eV (1% of ωB97M-V's).", "of_which_eV": {"zero-point": -0.1, "spin–orbit": 0.0}}]}], "notes": ["In ωB97M-V the lowest dissociative ionisation here is e⁻ + ZrCpMe2 → ZrCpMe⁺ + CH3 + 2 e⁻, at 8.77 eV. It's the lowest in the other methods too.", "In ωB97M-V the lowest dissociative attachment here is e⁻ + ZrCpMe2 → ZrCpMe⁻ + CH3, at 2.68 eV. It's the lowest in the other methods too."]}, "structures": [{"species": "ZrCpMe2", "spin": "doublet", "⟨S²⟩_in_ωB97M-V": 0.75, "in_ωB97X-D3(BJ)": {"parts": [{"part": "Zr", "count": 1, "Hirshfeld_charge_e": 0.53, "Hirshfeld_spin": 0.86}, {"part": "Cp", "count": 1, "distances_Å": {"Zr–C": [2.445, 2.488, 2.489, 2.528, 2.529]}, "Hirshfeld_charge_e": -0.04, "Hirshfeld_spin": 0.11}, {"part": "Me", "count": 2, "distances_Å": {"Zr–C": 2.247}, "Hirshfeld_charge_e": -0.24, "Hirshfeld_spin": 0.02}], "angles_degrees": {"C–Zr–C": [117], "C–Zr–Cp": [119]}, "zero_point_energy_eV": 4.12, "atoms_Å": "Zr 0.000 0.000 0.000; C -2.106 -1.118 -0.712; C -2.310 0.253 -0.999; C -2.327 0.963 0.229; C -2.134 0.031 1.278; C -1.976 -1.260 0.699; H -2.035 -1.922 -1.445; H -2.430 0.691 -1.991; H -2.463 2.039 0.342; H -2.089 0.265 2.342; H -1.840 -2.196 1.242; C 1.120 0.702 1.817; H 2.203 0.512 1.681; H 0.997 1.799 1.931; H 0.828 0.247 2.780; C 1.163 -1.197 -1.505; H 1.054 -0.740 -2.510; H 2.241 -1.161 -1.252; H 0.886 -2.260 -1.606"}}, {"species": "ZrCpMe2⁺", "spin": "singlet", "spins_relaxed": ["singlet", "triplet"], "starts_relaxed": {"by the learned potential": 44, "by DFT": 4}, "in_ωB97X-D3(BJ)": {"parts": [{"part": "Zr", "count": 1, "Hirshfeld_charge_e": 0.9}, {"part": "Cp", "count": 1, "distances_Å": {"Zr–C": [2.426, 2.427, 2.453, 2.457, 2.461]}, "Hirshfeld_charge_e": 0.26}, {"part": "Me", "count": 2, "distances_Å": {"Zr–C": 2.16}, "Hirshfeld_charge_e": -0.08}], "angles_degrees": {"C–Zr–C": [103], "C–Zr–Cp": [110]}, "zero_point_energy_eV": 4.191, "atoms_Å": "Zr 0.000 0.000 0.000; C 1.796 -0.684 -1.531; C 1.653 0.723 -1.622; C 0.369 1.000 -2.181; C -0.274 -0.238 -2.426; C 0.601 -1.279 -2.015; H 2.665 -1.212 -1.136; H 2.402 1.461 -1.335; H -0.037 1.987 -2.401; H -1.275 -0.365 -2.842; H 0.401 -2.351 -2.083; C -1.532 1.519 0.090; H -1.115 2.539 0.168; H -2.347 1.534 -0.649; H -1.968 1.280 1.090; C 1.478 0.708 1.407; H 1.570 1.809 1.376; H 0.958 0.463 2.364; H 2.489 0.277 1.439"}}, {"species": "ZrCpMe2⁻", "spin": "singlet", "spins_relaxed": ["singlet", "triplet"], "electronic_energies_of_other_low_spins_over_this_one_eV": {"triplet": {"ωB97M-V": 0.0, "PBE0-D3(BJ)": -0.14, "r²SCAN-D4": -0.16, "B2GP-PLYP-D3(BJ)": 0.09}}, "starts_relaxed": {"by the learned potential": 44, "by DFT": 4}, "in_ωB97X-D3(BJ)": {"parts": [{"part": "Zr", "count": 1, "Hirshfeld_charge_e": 0.24}, {"part": "Cp", "count": 1, "distances_Å": {"Zr–C": [2.365, 2.435, 2.44, 2.587, 2.59]}, "Hirshfeld_charge_e": -0.48}, {"part": "Me", "count": 1, "distances_Å": {"Zr–C": 2.313}, "Hirshfeld_charge_e": -0.38}, {"part": "Me", "count": 1, "distances_Å": {"Zr–C": 2.301}, "Hirshfeld_charge_e": -0.38}], "angles_degrees": {"C–Zr–C": [120], "C–Zr–Cp": [112, 128]}, "zero_point_energy_eV": 4.047, "atoms_Å": "Zr 0.000 0.000 0.000; C -2.117 -0.679 -0.808; C -2.152 0.762 -0.862; C -2.236 1.210 0.490; C -2.205 0.102 1.349; C -2.099 -1.093 0.574; H -2.068 -1.346 -1.671; H -2.266 1.383 -1.749; H -2.230 2.255 0.808; H -2.174 0.150 2.439; H -2.173 -2.110 0.956; C 1.025 1.270 1.639; H 2.131 1.264 1.596; H 0.695 2.325 1.557; H 0.729 0.901 2.643; C 1.292 -1.145 -1.522; H 1.009 -0.797 -2.539; H 2.392 -1.059 -1.439; H 1.038 -2.224 -1.449"}}], "notes_on_the_results": {"doubts": ["The methods disagree on the spin of ZrCpMe2⁻: the triplet is lower in PBE0-D3(BJ) and r²SCAN-D4, by up to 0.16 eV. The relaxed ZrCpMe2⁻ is taken as the singlet in every method.", "The singlet of ZrMe2 lies too close to its triplet to be sure of its spin.", "In the reference determinant of B2GP-PLYP-D3(BJ), ZrMe2⁻ is a mixture of spins (⟨S²⟩ is 1.11, against 0.75 for a pure doublet), which makes B2GP-PLYP-D3(BJ) less sure.", "The methods disagree on the spin of ZrCpMe⁻: the doublet is lower in ωB97M-V, by up to 0.14 eV. The relaxed ZrCpMe⁻ is taken as the quartet in every method."]}, "run_times": ["ωB97X-D3(BJ) relaxations of a neutral species, with its vibrations, and its single points in four functionals and with spin–orbit coupling, and its ions at that structure, its Hartree–Fock orbitals and its dipole in small fields, in PySCF, 2 runs (15 to 19 atoms): 1,387 to 1,809 s each on 8 vCPUs (AMD EPYC, Intel Xeon).", "CCSD(T) in a quadruple-zeta basis, in PySCF, 6 runs (19 atoms): 597 to 10,160 s each on 32 vCPUs (AMD EPYC, Intel Xeon).", "search over the ions' shapes, conformers and spins, with the learned potential OrbMol-v2, 5 runs (4 to 19 atoms): 24 to 283 s each on 4 vCPUs (AMD EPYC, Intel Xeon).", "ωB97X-D3(BJ) relaxations of a cation, with its vibrations, and its single points in four functionals and with spin–orbit coupling, in PySCF, 2 runs (15 to 19 atoms): 864 to 1,029 s each on 8 vCPUs (AMD EPYC).", "ωB97X-D3(BJ) relaxations of an anion, with its vibrations, and its single points in four functionals and with spin–orbit coupling, in PySCF, 2 runs (15 to 19 atoms): 1,472 to 1,763 s each on 8 vCPUs (AMD EPYC).", "ωB97X-D3(BJ) relaxations of a neutral species, with its vibrations, and its single points in four functionals and with spin–orbit coupling, and its ions at that structure, its Hartree–Fock orbitals and its dipole in small fields, in PySCF, 3 runs (4 to 10 atoms): 35 to 892 s each on 4 vCPUs (AMD EPYC).", "CCSD(T) in a quadruple-zeta basis, in PySCF, 6 runs (9 to 10 atoms): 145 to 857 s each on 8 vCPUs (AMD EPYC, Intel Xeon).", "ωB97X-D3(BJ) relaxations of a cation, with its vibrations, and its single points in four functionals and with spin–orbit coupling, in PySCF, 3 runs (4 to 10 atoms): 17 to 537 s each on 4 vCPUs (AMD EPYC, Intel Xeon).", "ωB97X-D3(BJ) relaxations of an anion, with its vibrations, and its single points in four functionals and with spin–orbit coupling, in PySCF, 3 runs (4 to 10 atoms): 29 to 691 s each on 4 vCPUs (AMD EPYC).", "search over shapes, conformers and spins, with the learned potential OrbMol-v2 (15 atoms): 88 s on 4 vCPUs (AMD EPYC).", "CCSD(T) in a quadruple-zeta basis, in PySCF, 6 runs (15 atoms): 3,656 to 8,421 s each on 16 vCPUs (AMD EPYC, Intel Xeon).", "CCSD(T) in a quadruple-zeta basis, in PySCF, 3 runs (4 atoms): 9 to 14 s each on 4 vCPUs (AMD EPYC)."]}